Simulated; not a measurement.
{"formula": "BaLa2F8", "space_group": "C2/m", "property": "elastic stiffness", "method": {"name": "r²SCAN, from the stresses under strains of about 1% with the atoms relaxed, at 0 K", "program": "dft", "known_error": "In our tests of r²SCAN on semiconductors and insulators without moments, the bulk modulus was typically 6% from the measured one (167 crystals), and the shear modulus 4%, mostly too high (57)."}, "notes": ["The constants are the independent ones, in Voigt's notation, with x along a and y in the plane of a and b.", "The remaining notes are on the crystal's structure and ground state.", "The gap of a halide in r²SCAN is typically 25 to 35% too narrow, by our tests."], "caution": "Some of these results are doubtful; see the notes after them.", "structure": {"cell": {"a": 7.348, "b": 11.025, "c": 4.44, "beta": 101.82}, "sites": [["Ba", "2a", 0, 0, 0], ["La", "4h", 0, 0.323, 0.5], ["F", "4g", 0, 0.2447, 0], ["F", "4i", 0.377, 0, 0.2043], ["F", "8j", 0.1862, 0.1358, 0.5663]], "relaxed_in": "r²SCAN", "starting_structure": "a calculated one, made by putting other elements into a structure from the Materials Project or the Crystallography Open Database and relaxing it with the learned potential PET-OMat"}, "values": {"bulk_modulus_GPa": null, "shear_modulus_GPa": null, "young_modulus_GPa": null, "poisson_ratio": null, "elastically_stable": false, "elastic_constants_GPa": {"C11": 149, "C12": 39.9, "C13": 30.1, "C22": 147, "C23": 47.3, "C33": 114, "C44": 9.1, "C55": 25.5, "C66": 2.6, "C15": 2.6, "C25": -2.7, "C35": -11.2, "C46": 5.6}, "density_g_per_cm3": 5.35}, "ground_state": {"method": "r²SCAN", "program": "dft", "energy_above_hull_meV_per_atom": 39, "magnetic_order": "none"}, "notes_on_the_results": {"notes": ["The crystal is mechanically unstable, and has no moduli: a strain in the proportions ε₄ = −0.6, ε₆ = 1 lowers its energy. That strain's stiffness is so near zero that a small error could reverse this."]}, "run_times": {"this_property": ["r²SCAN relaxation in a fixed cell for the elastic constants, 9 runs (11 atoms, 120 k-points): from 8 s (1 step) to 13 s (4 steps) on 16 vCPUs (AMD EPYC), summing to 99 s."]}}